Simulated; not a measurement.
{"material": "amorphous SiO₂/largely crystalline HfO₂ with an oxide layer of 75% Tc and 25% Te", "family": "dipole layers between amorphous silica and largely crystalline hafnia", "design": {"dopant": "Te", "codopant": "Tc", "share": 75}, "added_cations_1e14_per_cm2": {"Tc": 5.44, "Te": 1.81}, "method": "Learned potentials made this structure. NEP89 quenched the two films, and PET-MAD relaxed them, and then, with every mass set to 25 u, melted the middle of the stack at 5000 K, held it at 3200 K for 4.5 ps, cooled it to 1400 K in 9 ps and then to 100 K, and relaxed it. r²SCAN at 500 eV (PAW, Γ point, dipole correction) then relaxed it for up to 12 steps, towards 0.12 eV/Å. Atoms tagged 0 stayed where the potentials put them, and those tagged 2 moved as one body. The undoped stacks' and crystalline oxides' values were calculated beforehand in the DFT code, with the same PAW files. A threshold shift is the vacuum step of a blank, which is the same stack with a layer of HfO₂, less this stack's. In trials with Tc alone, no chain of bonds joined the silica to the hafnia in 8 of 11 cells. The shift of such a cell is that of two separate faces with the oxide between them, and not of a bonded gate stack.", "check_against_measurements": "This method missed its check: for six elements, differences between mean shifts were 0.32 V off, where 0.25 was allowed and predicting no change gives 0.44. That supports a large change's direction, and not its size. The other quantities are unchecked. No measured shift was compared for Tc. No measured shift was compared for Te.", "limits": "There is no silicon channel, gate metal or fixed charge, and the layer was put at the interface by hand. The potentials have no explicit long-range electrostatics. PET-MAD's energies favour large dipoles more than r²SCAN's do, so it probably exaggerates differences between layers. The slab's free faces can set its gap. The melt's height is fixed by an assumed volume for each oxide, which the added thickness mostly repeats.", "note": "This is one small glass. Its step scatters from glass to glass by 0.6 to 1.2 V, depending on the layer, so only the mean of many is a prediction. A state's shares are as the DFT code divides it among the atoms, and another division would give other shares.", "zero_of_the_shifts": "The blank only adds HfO₂ to HfO₂, which should shift nothing, yet its vacuum step lies 0.26 ± 0.05 V from that of the stack with no layer, for an unknown cause. So the zero of these shifts is unsure by about that much, and those from the blank were mostly more negative than the measured ones.", "r2SCAN": {"vacuum_step_hafnia_less_silica_eV": -1.068, "slab_gap_eV": 1.648, "highest_filled_state_shares": {"O": 0.74, "Si": 0.0, "Hf": 0.05, "Tc": 0.01, "Te": 0.21}, "lowest_empty_state_shares": {"O": 0.5, "Si": 0.01, "Hf": 0.01, "Tc": 0.48, "Te": 0.0}, "threshold_shift_V": -0.634, "largest_force_left_eV_per_angstrom": 0.121, "dopants": {"Tc": {"effective_coordination_number": 3.85, "oxygen_bond_angstrom": 1.709, "share_of_its_oxygens_on_Si": 0.08, "share_of_its_oxygens_on_Hf": 0.29}, "Te": {"effective_coordination_number": 4.32, "oxygen_bond_angstrom": 2.017, "share_of_its_oxygens_on_Si": 0.0, "share_of_its_oxygens_on_Hf": 1.0}}, "Si_O_Si_bridges": 47, "oxygens_on_one_Si": 2, "O_O_bonds": 0}, "structure_from_the_learned_potentials": {"cell_angstrom": [10.5, 10.5, 32.0], "elements": "O O O O O Si Si Si Si O Si Si O O O O O O O O Si Si O O Si Si O O O O Si O O Si Si O O Si O O Si Si Si Si O Si O O O O O O Si Si O O O Si O O O O O Si O O O O O Si O O Hf O Hf Hf Hf Hf O O O O O O O O O O O Hf O O O O O O O O O O O O O O Hf Hf Hf O O O O O Hf Hf Hf O O O O O Hf Hf Hf Hf Hf Hf O Hf O Hf Hf O O O O O Hf Hf O O Hf O O O O O O Tc Tc O O O O O O O Tc Tc O O Te O O O Te Tc O O O Tc O O O O O O O", "tags": "011010011110010011100101011000111100001111111011100001110000000000111001221111211121211221222121121212211212212121211212122122221122111121222112111111111111111111111111111111111", "positions_angstrom": [[1.5, 6.109, 8.741], [0.378, 1.952, 11.805], [10.466, 9.986, 11.955], [9.453, 1.032, 5.414], [9.922, 7.585, 12.381], [4.208, 8.184, 6.42], [9.647, 2.476, 6.209], [8.958, 6.402, 12.904], [0.527, 8.501, 11.605], [3.818, 9.423, 10.751], [7.352, 4.114, 9.709], [3.072, 6.487, 8.608], [7.533, 4.379, 8.111], [6.537, 5.377, 10.4], [8.498, 3.562, 5.796], [2.8, 2.696, 7.734], [2.163, 1.638, 9.971], [1.024, 4.082, 10.692], [6.826, 8.982, 14.176], [9.347, 2.106, 7.772], [7.524, 4.675, 6.524], [10.02, 4.672, 10.865], [7.769, 8.031, 7.853], [3.096, 2.979, 11.96], [6.704, 9.218, 7.883], [0.201, 6.975, 9.077], [7.369, 6.423, 12.581], [3.265, 4.152, 5.649], [8.193, 6.123, 6.14], [9.105, 8.671, 5.613], [1.698, 2.659, 11.146], [1.683, 4.98, 20.998], [9.358, 0.598, 9.884], [6.744, 1.726, 11.461], [9.963, 10.041, 5.926], [0.976, 9.902, 5.406], [5.645, 8.907, 6.698], [2.952, 1.328, 8.598], [6.017, 0.361, 11.036], [4.035, 3.272, 14.349], [5.969, 6.017, 11.823], [3.578, 7.899, 11.273], [9.725, 0.852, 11.443], [4.488, 3.361, 12.78], [9.787, 6.02, 9.993], [2.338, 2.895, 6.177], [8.257, 1.364, 12.019], [3.496, 6.764, 10.124], [5.758, 2.37, 12.589], [3.351, 7.867, 7.773], [0.69, 3.065, 6.045], [9.98, 10.101, 7.548], [4.397, 5.188, 6.288], [5.014, 10.193, 9.984], [5.875, 9.052, 9.247], [1.223, 3.94, 14.344], [5.934, 4.643, 6.084], [2.359, 10.478, 6.022], [3.961, 5.355, 7.856], [3.424, 9.337, 5.6], [2.252, 0.192, 7.654], [2.692, 1.472, 5.427], [4.458, 0.77, 8.862], [8.807, 7.499, 6.746], [10.143, 7.243, 7.61], [4.354, 6.725, 5.673], [0.459, 8.294, 9.983], [8.829, 3.753, 10.308], [6.626, 2.72, 10.154], [9.003, 0.622, 8.33], [7.481, 0.161, 7.9], [2.085, 8.063, 12.006], [3.993, 4.964, 26.165], [5.143, 3.213, 26.59], [8.301, 8.431, 22.426], [7.318, 8.362, 18.64], [0.392, 6.736, 21.255], [0.446, 10.099, 21.17], [10.393, 3.223, 26.594], [1.606, 10.211, 22.904], [6.874, 6.796, 22.931], [1.644, 3.27, 22.934], [2.701, 3.221, 26.54], [4.405, 5.052, 20.872], [5.463, 4.964, 24.776], [9.691, 4.999, 20.951], [9.416, 6.707, 22.736], [5.462, 8.466, 24.773], [10.389, 10.222, 26.588], [5.38, 10.378, 21.05], [7.948, 10.22, 26.539], [7.99, 8.47, 24.582], [5.464, 1.468, 24.771], [9.053, 6.51, 14.554], [2.698, 10.218, 26.536], [9.417, 10.224, 22.672], [1.452, 1.513, 21.064], [2.742, 1.473, 24.581], [4.179, 3.317, 22.714], [2.74, 8.472, 24.576], [6.323, 5.343, 16.423], [5.14, 10.216, 26.586], [5.138, 6.714, 26.588], [0.963, 10.124, 19.113], [5.659, 6.711, 21.266], [1.328, 10.223, 25.063], [2.927, 1.494, 22.474], [7.991, 4.969, 24.584], [10.389, 6.719, 26.59], [1.761, 8.412, 21.012], [7.946, 6.723, 26.539], [4.648, 8.463, 21.021], [6.582, 3.217, 25.064], [8.234, 1.349, 22.449], [1.332, 3.223, 25.065], [4.084, 10.279, 22.674], [9.402, 3.046, 22.483], [7.993, 1.472, 24.583], [6.818, 10.161, 22.72], [7.95, 3.22, 26.54], [3.005, 5.047, 22.496], [3.991, 8.466, 26.162], [9.241, 8.469, 26.167], [8.336, 4.933, 22.477], [6.578, 6.716, 25.064], [9.244, 4.969, 26.168], [2.697, 6.721, 26.532], [3.996, 1.466, 26.164], [1.618, 6.707, 22.939], [0.474, 3.326, 21.191], [6.579, 10.218, 25.064], [0.212, 8.472, 24.777], [6.858, 3.152, 22.889], [6.352, 0.643, 15.847], [3.852, 5.364, 17.536], [6.462, 10.174, 19.176], [9.245, 1.472, 26.168], [3.105, 8.479, 22.491], [0.214, 1.475, 24.777], [2.742, 4.966, 24.579], [1.326, 6.72, 25.06], [4.319, 1.581, 20.961], [7.221, 8.074, 20.683], [0.212, 4.97, 24.775], [5.994, 6.623, 18.983], [4.292, 9.497, 15.012], [6.986, 1.413, 20.795], [5.486, 5.242, 17.878], [5.907, 9.552, 15.475], [0.732, 7.6, 16.089], [9.397, 1.054, 20.485], [3.825, 10.246, 19.338], [4.981, 7.341, 11.959], [9.647, 5.026, 12.41], [5.051, 4.847, 12.49], [2.565, 10.393, 16.864], [2.333, 2.837, 14.966], [2.506, 9.67, 18.378], [8.783, 9.777, 18.449], [8.731, 7.357, 17.357], [5.534, 3.404, 21.241], [2.3, 2.887, 16.644], [9.263, 9.226, 15.382], [1.902, 1.303, 14.436], [8.029, 0.928, 19.07], [10.096, 4.927, 18.397], [5.758, 3.711, 18.6], [8.414, 4.857, 18.504], [0.284, 3.434, 19.052], [9.588, 7.664, 15.851], [6.937, 5.015, 21.084], [0.282, 6.396, 19.064], [10.442, 4.966, 16.753], [4.172, 6.717, 22.745], [9.75, 8.43, 20.93], [6.201, 8.528, 16.951], [2.658, 8.004, 18.178]]}, "structure_after_r2SCAN": {"cell_angstrom": [10.5, 10.5, 32.0], "elements": "O O O O O Si Si Si Si O Si Si O O O O O O O O Si Si O O Si Si O O O O Si O O Si Si O O Si O O Si Si Si Si O Si O O O O O O Si Si O O O Si O O O O O Si O O O O O Si O O Hf O Hf Hf Hf Hf O O O O O O O O O O O Hf O O O O O O O O O O O O O O Hf Hf Hf O O O O O Hf Hf Hf O O O O O Hf Hf Hf Hf Hf Hf O Hf O Hf Hf O O O O O Hf Hf O O Hf O O O O O O Tc Tc O O O O O O O Tc Tc O O Te O O O Te Tc O O O Tc O O O O O O O", "tags": "011010011110010011100101011000111100001111111011100001110000000000111001221111211121211221222121121212211212212121211212122122221122111121222112111111111111111111111111111111111", "positions_angstrom": [[1.5, 6.109, 8.741], [0.376, 1.943, 11.8], [10.453, 9.979, 11.948], [9.453, 1.032, 5.414], [9.911, 7.582, 12.384], [4.208, 8.184, 6.42], [9.647, 2.476, 6.209], [8.954, 6.391, 12.902], [0.518, 8.493, 11.607], [3.814, 9.41, 10.745], [7.349, 4.105, 9.706], [3.072, 6.487, 8.608], [7.533, 4.379, 8.111], [6.52, 5.355, 10.391], [8.498, 3.562, 5.796], [2.8, 2.696, 7.734], [2.176, 1.643, 9.977], [1.02, 4.073, 10.69], [6.913, 8.785, 14.259], [9.347, 2.106, 7.772], [7.524, 4.675, 6.524], [10.018, 4.671, 10.864], [7.769, 8.031, 7.853], [3.072, 2.981, 12.0], [6.704, 9.218, 7.883], [0.2, 6.974, 9.078], [7.371, 6.392, 12.56], [3.265, 4.152, 5.649], [8.193, 6.123, 6.14], [9.105, 8.671, 5.613], [1.697, 2.656, 11.152], [1.508, 4.553, 20.936], [9.355, 0.597, 9.881], [6.738, 1.72, 11.451], [9.963, 10.041, 5.926], [0.976, 9.902, 5.406], [5.645, 8.907, 6.698], [2.952, 1.328, 8.598], [6.01, 0.352, 11.034], [4.071, 3.245, 14.375], [5.961, 6.001, 11.818], [3.574, 7.891, 11.28], [9.719, 0.848, 11.443], [4.482, 3.353, 12.792], [9.786, 6.013, 9.985], [2.338, 2.895, 6.177], [8.248, 1.357, 12.011], [3.496, 6.762, 10.122], [5.75, 2.369, 12.569], [3.351, 7.867, 7.773], [0.69, 3.065, 6.045], [9.98, 10.101, 7.548], [4.397, 5.188, 6.288], [5.008, 10.185, 9.982], [5.874, 9.049, 9.244], [1.336, 4.098, 14.49], [5.934, 4.643, 6.084], [2.359, 10.478, 6.022], [3.961, 5.355, 7.856], [3.424, 9.337, 5.6], [2.252, 0.192, 7.654], [2.692, 1.472, 5.427], [4.458, 0.77, 8.862], [8.807, 7.499, 6.746], [10.143, 7.243, 7.61], [4.354, 6.725, 5.673], [0.449, 8.292, 9.982], [8.824, 3.754, 10.31], [6.634, 2.699, 10.132], [9.003, 0.622, 8.33], [7.481, 0.161, 7.9], [2.075, 8.053, 11.998], [3.854, 4.571, 26.115], [5.004, 2.82, 26.54], [8.144, 8.078, 22.388], [7.052, 8.179, 18.617], [0.216, 6.335, 21.189], [0.312, 9.715, 21.069], [10.254, 2.829, 26.544], [1.46, 9.812, 22.829], [6.718, 6.453, 22.867], [1.508, 2.854, 22.872], [2.562, 2.827, 26.49], [4.261, 4.648, 20.834], [5.324, 4.571, 24.726], [9.532, 4.572, 20.897], [9.254, 6.325, 22.67], [5.323, 8.073, 24.723], [10.25, 9.828, 26.539], [5.319, 9.855, 21.062], [7.808, 9.827, 26.489], [7.85, 8.076, 24.532], [5.325, 1.074, 24.721], [9.031, 6.473, 14.555], [2.559, 9.824, 26.486], [9.296, 9.86, 22.573], [1.415, 1.106, 20.989], [2.603, 1.079, 24.531], [4.056, 2.949, 22.647], [2.601, 8.078, 24.527], [6.496, 5.205, 16.31], [5.001, 9.823, 26.536], [4.999, 6.321, 26.538], [0.828, 9.735, 18.99], [5.482, 6.322, 21.227], [1.189, 9.829, 25.013], [2.832, 1.075, 22.43], [7.852, 4.575, 24.534], [10.25, 6.326, 26.54], [1.57, 8.017, 20.94], [7.807, 6.33, 26.489], [4.405, 8.026, 20.94], [6.442, 2.823, 25.014], [8.159, 0.996, 22.456], [1.192, 2.83, 25.015], [3.949, 9.829, 22.623], [9.284, 2.694, 22.522], [7.854, 1.079, 24.533], [6.686, 9.788, 22.785], [7.811, 2.827, 26.491], [2.828, 4.641, 22.427], [3.852, 8.072, 26.112], [9.102, 8.076, 26.117], [8.191, 4.563, 22.419], [6.438, 6.323, 25.015], [9.105, 4.576, 26.118], [2.558, 6.328, 26.482], [3.857, 1.073, 26.115], [1.462, 6.31, 22.872], [0.302, 2.866, 21.128], [6.44, 9.824, 25.014], [0.073, 8.078, 24.727], [6.704, 2.746, 22.794], [5.743, 0.326, 15.689], [3.919, 5.377, 17.118], [6.203, 9.962, 18.992], [9.106, 1.078, 26.118], [2.918, 8.062, 22.426], [0.075, 1.082, 24.727], [2.603, 4.573, 24.529], [1.187, 6.327, 25.011], [4.385, 1.174, 21.066], [6.912, 7.997, 20.701], [0.073, 4.577, 24.725], [5.923, 6.356, 18.936], [4.192, 8.776, 14.659], [6.96, 0.844, 20.802], [5.481, 5.087, 17.646], [5.677, 9.172, 15.349], [0.638, 7.251, 16.302], [9.379, 0.939, 20.473], [3.608, 9.962, 19.476], [4.984, 7.329, 11.947], [9.663, 5.023, 12.41], [5.03, 4.84, 12.482], [2.657, 10.148, 16.874], [2.373, 2.905, 15.064], [2.443, 9.373, 18.353], [8.643, 9.502, 18.672], [8.534, 7.214, 17.334], [5.387, 2.994, 21.184], [2.394, 2.913, 16.74], [9.421, 9.131, 15.526], [1.823, 1.416, 14.516], [7.909, 0.678, 19.101], [9.874, 4.563, 18.363], [5.528, 3.518, 18.286], [8.192, 4.497, 18.507], [0.1, 3.074, 18.97], [9.543, 7.527, 15.937], [6.794, 4.68, 21.042], [0.077, 6.035, 19.018], [10.173, 4.618, 16.713], [4.014, 6.309, 22.7], [9.566, 8.04, 20.878], [5.978, 8.243, 16.875], [2.694, 7.726, 18.134]]}, "run_times": ["melt and quench of 2 cells with the learned potential PET-MAD, 64 runs (177 atoms): 2,347 to 5,969 s each on 4 vCPUs (AMD EPYC, Intel Xeon).", "r²SCAN relaxation, 125 runs (177 atoms): 145 to 1,381 s each on 16 vCPUs (AMD EPYC, Intel Xeon).", "HSE06 single point, 3 runs (177 atoms): 746 to 1,164 s each on 16 vCPUs (AMD EPYC)."]}